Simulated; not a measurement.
{"material": "amorphous SiO₂/largely crystalline HfO₂ with an oxide layer of 75% Dy and 25% Sc", "family": "dipole layers between amorphous silica and largely crystalline hafnia", "design": {"dopant": "Sc", "codopant": "Dy", "share": 75}, "added_cations_1e14_per_cm2": {"Dy": 5.44, "Sc": 1.81}, "method": "Learned potentials made this structure. NEP89 quenched the two films, and PET-MAD relaxed them, and then, with every mass set to 25 u, melted the middle of the stack at 5000 K, held it at 3200 K for 4.5 ps, cooled it to 1400 K in 9 ps and then to 100 K, and relaxed it. r²SCAN in our DFT code at 500 eV (PAW, Γ point, dipole correction) then relaxed it for up to 12 steps, towards 0.12 eV/Å. Atoms tagged 0 stayed where the potentials put them, and those tagged 2 moved as one body. The undoped stacks' and crystalline oxides' values were calculated beforehand in our DFT code, with the same PAW files. A threshold shift is the vacuum step of a blank, which is the same stack with a layer of HfO₂, less this stack's. The learned potential is poor for open 4f shells, so it melted Y in place of Dy, and only the DFT relaxation tells the two apart. There Dy is trivalent, with its 4f electrons held in the core, so their levels are left out of the gap.", "check_against_measurements": "This method missed its check: for six elements, differences between mean shifts were 0.32 V off, where 0.25 was allowed and predicting no change gives 0.44. That supports a large change's direction, and not its size. The other quantities are unchecked. Measured with Dy alone, in other stacks: about −0.25 V from a 1 nm cap, of which an unknown share reached the interface (Van Elshocht et al., Journal of Vacuum Science and Technology B 27, 209, 2009). Measured with Sc alone, in other stacks: −0.05 V for a whole film of its oxide, with fixed charge taken out (Adachi et al., ECS Transactions 11(4), 157, 2007).", "limits": "There is no silicon channel, gate metal or fixed charge, and the layer was put at the interface by hand. The potentials have no explicit long-range electrostatics. PET-MAD's energies favour large dipoles more than r²SCAN's do, so it probably exaggerates differences between layers. The slab's free faces can set its gap. The melt's height is fixed by an assumed volume for each oxide, which the added thickness mostly repeats.", "note": "This is one small glass. Its step scatters from glass to glass by 0.6 to 1.2 V, depending on the layer, so only the mean of many is a prediction. A state's shares are as our DFT code divides it among the atoms, and another division would give other shares.", "caution": "Some of these results are doubtful; see the notes after them.", "zero_of_the_shifts": "The blank only adds HfO₂ to HfO₂, which should shift nothing, yet its vacuum step lies 0.26 ± 0.05 V from that of the stack with no layer, for an unknown cause. So the zero of these shifts is unsure by about that much, and those from the blank were mostly more negative than the measured ones.", "threshold_shift_of_all_cells_V": {"mean": -0.432, "standard_error": 0.078, "cells": 127, "mean_from_the_stack_with_no_layer": -0.169}, "r2SCAN": {"vacuum_step_hafnia_less_silica_eV": -1.938, "slab_gap_eV": 3.852, "highest_filled_state_shares": {"Si": 0.03, "O": 0.94, "Hf": 0.01, "Dy": 0.01, "Sc": 0.0}, "lowest_empty_state_shares": {"Si": 0.0, "O": 0.39, "Hf": 0.61, "Dy": 0.0, "Sc": 0.0}, "threshold_shift_V": 0.005, "largest_force_left_eV_per_angstrom": 0.095, "dopants": {"Dy": {"effective_coordination_number": 5.39, "oxygen_bond_angstrom": 2.253, "share_of_its_oxygens_on_Si": 0.45, "share_of_its_oxygens_on_Hf": 0.66}, "Sc": {"effective_coordination_number": 4.15, "oxygen_bond_angstrom": 2.03, "share_of_its_oxygens_on_Si": 0.29, "share_of_its_oxygens_on_Hf": 0.57}}, "Si_O_Si_bridges": 41, "oxygens_on_one_Si": 14, "O_O_bonds": 0}, "structure_from_the_learned_potentials": {"cell_angstrom": [10.5, 10.5, 29.0], "elements": "Si O O O O Si Si O O O Si O Si O O Si Si O Si Si O O O O O O O Si O O Si O O O O O O O Si O Si Si O O Si O Si O O O O Si O O O O Si O O O Si O O Si O O Si O O Si Si Si O Hf Hf O O O O O O O O Hf O Hf O O O O O Hf O Hf O Hf O O O O O Hf Hf O O Hf Hf O O O O O Hf Hf O O O O Hf Hf O O O O Hf Hf O O O O Hf Hf O O Hf Hf O Hf Hf O O O Hf O O Dy O O Dy Sc O O Dy Dy O O O O Sc O Dy O Dy O", "tags": "00000101101101110010101010110010110000110110010101101101111000011010010022122212111111222121212112212111221211122211112212211211122222211221221111111111111111111111", "positions_angstrom": [[2.89, 8.423, 5.95], [7.888, 6.806, 6.298], [8.286, 2.009, 7.276], [9.665, 8.575, 5.802], [4.387, 8.602, 5.374], [9.218, 1.52, 12.669], [6.776, 9.222, 8.831], [4.139, 3.354, 9.896], [4.969, 2.571, 16.114], [8.072, 8.752, 7.967], [7.515, 4.653, 15.355], [9.984, 7.318, 10.331], [1.938, 3.24, 7.016], [7.23, 10.42, 9.827], [1.605, 2.492, 13.578], [8.993, 5.997, 10.111], [1.843, 8.073, 8.491], [3.144, 2.26, 6.537], [1.881, 1.832, 15.036], [1.388, 6.0, 6.491], [6.195, 2.079, 10.686], [4.971, 0.527, 5.784], [0.305, 9.872, 10.634], [1.742, 9.541, 5.592], [9.397, 4.951, 11.303], [8.966, 5.626, 8.486], [7.423, 6.207, 10.4], [9.396, 4.657, 12.946], [0.643, 9.047, 7.949], [0.4, 2.81, 6.712], [0.416, 0.944, 10.235], [2.182, 4.626, 6.254], [5.294, 10.303, 11.748], [0.129, 5.408, 13.627], [7.006, 9.18, 5.539], [5.868, 2.868, 6.229], [1.496, 6.551, 8.023], [10.315, 5.756, 6.194], [0.593, 8.318, 10.982], [6.026, 8.213, 9.87], [8.16, 8.385, 6.373], [6.596, 0.594, 11.205], [7.7, 0.915, 12.364], [10.125, 0.452, 6.322], [8.85, 5.644, 6.862], [1.977, 1.508, 10.268], [0.329, 9.528, 6.412], [2.067, 8.147, 10.081], [4.987, 1.571, 8.288], [9.989, 1.726, 11.253], [1.166, 8.034, 12.428], [9.874, 1.693, 7.294], [10.192, 8.95, 17.761], [5.129, 6.921, 11.87], [2.157, 7.042, 5.514], [0.793, 1.257, 16.097], [6.536, 7.315, 11.162], [2.207, 3.858, 11.424], [2.311, 3.132, 15.949], [5.635, 9.435, 7.704], [4.702, 1.822, 6.695], [6.578, 3.609, 8.59], [3.113, 8.473, 7.566], [2.73, 3.522, 12.94], [5.52, 8.103, 15.844], [1.97, 3.516, 8.601], [2.56, 3.045, 10.046], [10.328, 1.296, 8.778], [8.047, 4.34, 6.398], [5.501, 2.672, 9.387], [7.188, 3.207, 7.12], [5.518, 9.542, 6.091], [3.381, 2.16, 21.798], [10.38, 0.69, 23.191], [1.583, 7.886, 17.81], [6.876, 2.16, 21.803], [5.125, 4.647, 23.568], [5.131, 7.088, 23.619], [5.192, 0.768, 19.85], [5.132, 9.897, 23.564], [1.65, 3.836, 19.77], [8.01, 5.873, 16.354], [1.388, 8.265, 15.8], [3.543, 10.08, 19.47], [3.373, 9.064, 17.614], [10.217, 4.829, 19.388], [10.377, 4.688, 21.611], [10.375, 7.411, 21.806], [10.386, 9.939, 21.607], [3.369, 6.25, 16.326], [1.633, 9.894, 23.562], [6.833, 9.966, 19.472], [3.378, 4.688, 21.612], [6.922, 4.564, 19.529], [10.378, 2.162, 21.805], [8.743, 7.293, 17.572], [8.502, 0.438, 16.259], [3.379, 7.409, 21.808], [8.626, 4.647, 23.567], [8.733, 3.547, 19.989], [6.883, 7.407, 21.8], [1.64, 2.576, 17.89], [6.93, 9.752, 16.195], [1.606, 9.096, 19.712], [1.633, 1.836, 23.614], [3.381, 0.69, 23.189], [3.541, 4.938, 19.541], [8.624, 7.092, 23.626], [3.146, 1.257, 18.378], [10.415, 3.716, 17.776], [8.603, 8.758, 20.035], [3.385, 9.934, 21.608], [6.879, 5.941, 23.195], [8.627, 3.277, 22.093], [5.073, 3.454, 20.013], [3.599, 3.832, 17.884], [5.393, 5.8, 19.103], [8.368, 5.934, 19.088], [6.878, 0.692, 23.194], [8.628, 8.527, 22.091], [5.64, 10.313, 14.777], [1.626, 4.644, 23.567], [8.632, 9.9, 23.559], [7.075, 8.468, 17.958], [3.96, 4.472, 15.754], [1.628, 8.525, 22.091], [5.044, 8.692, 19.856], [0.147, 6.459, 18.152], [3.089, 0.718, 14.878], [5.126, 1.84, 23.621], [5.128, 3.28, 22.093], [5.132, 8.525, 22.092], [1.622, 7.086, 23.62], [6.879, 9.937, 21.61], [10.374, 5.94, 23.196], [5.074, 2.146, 18.207], [2.811, 6.654, 18.928], [1.629, 3.278, 22.091], [3.376, 5.939, 23.198], [5.897, 5.045, 15.209], [8.626, 1.84, 23.62], [6.88, 4.685, 21.612], [10.121, 10.098, 19.479], [9.188, 3.066, 13.177], [3.498, 8.253, 13.784], [1.761, 6.751, 14.154], [7.988, 3.214, 15.714], [8.389, 0.683, 19.195], [6.791, 7.158, 14.225], [4.97, 1.607, 14.405], [6.829, 3.173, 18.147], [9.947, 0.469, 13.625], [3.882, 8.665, 11.74], [4.88, 7.418, 17.821], [8.02, 5.219, 13.818], [0.426, 1.25, 18.758], [8.375, 8.345, 15.57], [2.957, 4.845, 13.915], [3.825, 9.278, 15.355], [7.396, 7.97, 12.357], [10.174, 9.872, 15.406], [6.059, 0.36, 17.637], [8.761, 2.201, 17.497], [4.161, 2.79, 13.079]]}, "structure_after_r2SCAN": {"cell_angstrom": [10.5, 10.5, 29.0], "elements": "Si O O O O Si Si O O O Si O Si O O Si Si O Si Si O O O O O O O Si O O Si O O O O O O O Si O Si Si O O Si O Si O O O O Si O O O O Si O O O Si O O Si O O Si O O Si Si Si O Hf Hf O O O O O O O O Hf O Hf O O O O O Hf O Hf O Hf O O O O O Hf Hf O O Hf Hf O O O O O Hf Hf O O O O Hf Hf O O O O Hf Hf O O O O Hf Hf O O Hf Hf O Hf Hf O O O Hf O O Dy O O Dy Sc O O Dy Dy O O O O Sc O Dy O Dy O", "tags": "00000101101101110010101010110010110000110110010101101101111000011010010022122212111111222121212112212111221211122211112212211211122222211221221111111111111111111111", "positions_angstrom": [[2.89, 8.423, 5.95], [7.888, 6.806, 6.298], [8.286, 2.009, 7.276], [9.665, 8.575, 5.802], [4.387, 8.602, 5.374], [9.197, 1.615, 12.573], [6.776, 9.222, 8.831], [4.14, 3.362, 9.904], [4.758, 2.647, 15.869], [8.072, 8.752, 7.967], [7.286, 4.726, 15.142], [9.931, 7.405, 10.177], [1.938, 3.24, 7.016], [7.246, 10.432, 9.796], [1.43, 2.599, 13.338], [8.996, 6.048, 10.069], [1.843, 8.073, 8.491], [3.144, 2.26, 6.537], [1.682, 1.878, 14.772], [1.388, 6.0, 6.491], [6.218, 2.109, 10.672], [4.971, 0.527, 5.784], [0.287, 9.951, 10.627], [1.742, 9.541, 5.592], [9.416, 5.033, 11.267], [8.966, 5.626, 8.486], [7.42, 6.253, 10.352], [9.282, 4.724, 12.892], [0.643, 9.047, 7.949], [0.4, 2.81, 6.712], [0.415, 1.01, 10.234], [2.182, 4.626, 6.254], [5.295, 10.366, 11.685], [-0.038, 5.429, 13.687], [7.006, 9.18, 5.539], [5.868, 2.868, 6.229], [1.496, 6.551, 8.023], [10.315, 5.756, 6.194], [0.475, 8.384, 10.947], [5.995, 8.25, 9.899], [8.16, 8.385, 6.373], [6.623, 0.622, 11.162], [7.718, 0.917, 12.321], [10.125, 0.452, 6.322], [8.85, 5.644, 6.862], [1.984, 1.546, 10.298], [0.329, 9.528, 6.412], [2.015, 8.176, 10.104], [4.987, 1.571, 8.288], [9.95, 1.856, 11.163], [0.76, 8.042, 12.446], [9.874, 1.693, 7.294], [9.976, 9.046, 17.51], [5.328, 7.037, 12.032], [2.157, 7.042, 5.514], [0.643, 1.306, 15.892], [6.664, 7.404, 11.165], [2.106, 4.02, 11.266], [2.128, 3.184, 15.676], [5.635, 9.435, 7.704], [4.702, 1.822, 6.695], [6.578, 3.609, 8.59], [3.113, 8.473, 7.566], [2.566, 3.644, 12.779], [5.327, 8.19, 15.575], [1.97, 3.516, 8.601], [2.556, 3.075, 10.024], [10.328, 1.296, 8.778], [8.047, 4.34, 6.398], [5.497, 2.685, 9.38], [7.188, 3.207, 7.12], [5.518, 9.542, 6.091], [3.136, 2.261, 21.511], [10.136, 0.791, 22.904], [1.368, 7.988, 17.606], [6.632, 2.261, 21.516], [4.881, 4.748, 23.281], [4.887, 7.19, 23.332], [4.96, 0.858, 19.58], [4.888, 9.998, 23.278], [1.409, 3.927, 19.497], [7.753, 5.971, 16.122], [1.247, 8.392, 15.608], [3.313, 10.18, 19.198], [3.171, 9.164, 17.367], [9.989, 4.901, 19.091], [10.133, 4.789, 21.324], [10.13, 7.512, 21.519], [10.141, 10.04, 21.32], [3.194, 6.348, 16.088], [1.388, 9.995, 23.275], [6.593, 10.053, 19.196], [3.133, 4.79, 21.326], [6.689, 4.652, 19.246], [10.134, 2.264, 21.518], [8.524, 7.398, 17.341], [8.329, 0.513, 16.01], [3.134, 7.51, 21.522], [8.382, 4.748, 23.28], [8.5, 3.626, 19.701], [6.638, 7.508, 21.513], [1.402, 2.64, 17.582], [6.74, 9.851, 15.945], [1.376, 9.189, 19.461], [1.388, 1.937, 23.328], [3.137, 0.791, 22.903], [3.3, 5.022, 19.256], [8.38, 7.193, 23.339], [2.905, 1.355, 18.135], [10.186, 3.801, 17.48], [8.369, 8.83, 19.745], [3.14, 10.035, 21.321], [6.634, 6.042, 22.908], [8.382, 3.378, 21.806], [4.827, 3.542, 19.738], [3.364, 3.916, 17.611], [5.157, 5.863, 18.801], [8.14, 6.008, 18.819], [6.633, 0.793, 22.907], [8.384, 8.628, 21.804], [5.45, 10.396, 14.544], [1.382, 4.745, 23.28], [8.388, 10.001, 23.272], [6.841, 8.56, 17.698], [3.768, 4.553, 15.524], [1.383, 8.626, 21.804], [4.815, 8.783, 19.591], [-0.076, 6.553, 17.896], [2.909, 0.794, 14.604], [4.882, 1.942, 23.334], [4.883, 3.38, 21.806], [4.887, 8.626, 21.805], [1.378, 7.187, 23.334], [6.635, 10.038, 21.323], [10.129, 6.041, 22.91], [4.838, 2.236, 17.941], [2.597, 6.756, 18.684], [1.385, 3.379, 21.804], [3.131, 6.04, 22.911], [5.683, 5.128, 14.969], [8.382, 1.941, 23.333], [6.635, 4.786, 21.325], [9.877, 10.198, 19.208], [9.06, 3.136, 13.099], [3.281, 8.37, 13.486], [1.577, 6.833, 14.036], [7.736, 3.283, 15.502], [8.149, 0.769, 18.958], [6.673, 7.235, 14.046], [4.794, 1.684, 14.165], [6.592, 3.247, 17.892], [10.02, 0.604, 13.483], [3.992, 8.684, 11.535], [4.67, 7.515, 17.558], [7.842, 5.275, 13.625], [0.166, 1.345, 18.485], [8.205, 8.424, 15.376], [2.783, 4.966, 13.724], [3.617, 9.349, 15.094], [7.596, 8.1, 12.261], [10.006, 9.892, 15.19], [5.846, 0.454, 17.373], [8.527, 2.275, 17.269], [3.995, 2.917, 12.898]]}, "notes_on_the_results": {"known_limit": "Where our DFT code holds a lanthanide's 4f shell in the core, it uses pslibrary's PAW files with an added f projector. That projector was set by agreement with VASP, so a repeat in VASP isn't wholly independent. "}, "run_times": ["melt and quench of 2 cells with the learned potential PET-MAD, 64 runs (164 atoms): 2,870 to 5,125 s each on 4 vCPUs (AMD EPYC).", "r²SCAN relaxation in our DFT code, 128 runs (164 atoms): 122 to 1,159 s each on 16 vCPUs (AMD EPYC, Intel Xeon).", "HSE06 single point in our DFT code, 4 runs (164 atoms): 461 to 818 s each on 16 vCPUs (AMD EPYC, Intel Xeon)."]}